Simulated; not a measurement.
{"conductor": "Cu (fcc)", "boundary": "Σ17 (223)[1-10] symmetric tilt boundary", "disorientation_deg": 61.9, "series": ["The resistance of grain boundaries in Cu (fcc): symmetric tilt about [1-10]", "The resistance of the Σ17 (223)[1-10] symmetric tilt boundary in cubic conductors"], "method": "Landauer transmission at zero bias between two semi-infinite perfect crystals, from plane-wave PAW DFT in our DFT code, in r²SCAN, PBEsol and LAK (the meta-GGA of Lebeda, Aschebrock and Kümmel), all on one structure. The junction's potential comes from a slab of 127 atoms, with about 15 Å or more of each crystal, k-points that span 38 Å or more, a Gaussian smearing of 0.1 eV and no search for lower electronic states. The program then solved that slab again with Fermi–Dirac occupations at 300 K, on k-points that it chose for an error of 1% in the resistance (216 inequivalent ones in r²SCAN, where the table of runs counts the first run's). Each crystal's potential comes from a bulk run of its own. The plane waves fade out smoothly around 450 eV in r²SCAN, 360 eV in PBEsol and 570 eV in LAK. The conductance per area, G, is averaged over the electrons' energies at 300 K, with the atoms at rest, and is summed over 889 inequivalent k-points in r²SCAN, which the program refined. With G₁ and G₂ the perfect crystals' ballistic conductances, the specific resistance is 1/G − (1/G₁ + 1/G₂)/2, a formula that takes the arriving electrons' directions to be randomised. 1 fΩ m² is 10⁻¹⁵ Ω m².", "structure_found_by": "The clean boundary is flat, ordered and at 0 K. 2,735 trials on interatomic potentials, ranked by the learned potential PET-MAD, proposed its forms. r²SCAN relaxed the best in a periodic bicrystal, whose boundaries are about 13 Å apart, and this is the lowest that ended soundly, or the simplest that ties with it. It was then set between two perfect crystals at r²SCAN's lattice, which were held at the offset of that bicrystal's grains, and r²SCAN relaxed the 25 Å between them again, in a slab with about 7 Å or more of each.", "tests": "On 15 ordered grain boundaries in 11 conductors, 25 Å of each crystal in the slab changed the resistance by at most 0.5%. Relaxing a region about 10 Å thicker around each of those boundaries changed its resistance by at most 2%. As a second code, SIESTA with TBtrans repeated 200 of our smaller ordered boundaries in PBEsol, on the same structures and by the same formula. Of those, 95 had a guest, and 183 were drawn at random. It gave no result on 2 more. Our DFT code's whole resistance differed from SIESTA's by a median 1.3%, and by at most 20%.", "lab_check": "This method missed its lab check. As a share of what measured polycrystals show for each boundary crossed, which is itself uncertain by up to twofold, the median resistance of clean coincidence boundaries was about 90% in Al, 20% in Cu and 20% in Ni. Against less certain measurements it was about 50% in Au and 80% in Mo. Aluminium's coherent twin resisted 9 times as much as in its one measurement, in each of two programs. Earlier studies by this method missed too, as real boundaries in bulk metals resisted more than the calculated ones.", "results": {"r²SCAN": {"specific_resistance_fOhm_m2": 0.138, "conductance_per_fOhm_m2": 0.9683, "perfect_crystal's_ballistic_conductance_per_fOhm_m2": 1.12, "percent_of_channels_reflected": 13.3, "program's_estimate_of_the_k_sum's_error_in_the_conductance_percent": 0.3}, "PBEsol": {"specific_resistance_fOhm_m2": 0.138, "conductance_per_fOhm_m2": 0.9682, "perfect_crystal's_ballistic_conductance_per_fOhm_m2": 1.12, "percent_of_channels_reflected": 13.3, "program's_estimate_of_the_k_sum's_error_in_the_conductance_percent": 0.3}, "LAK": {"specific_resistance_fOhm_m2": 0.142, "conductance_per_fOhm_m2": 0.9632, "perfect_crystal's_ballistic_conductance_per_fOhm_m2": 1.12, "percent_of_channels_reflected": 13.7, "program's_estimate_of_the_k_sum's_error_in_the_conductance_percent": 0.3}}, "range_across_methods_as_percent_of_their_mean": 3.2, "resistivity_that_one_such_boundary_across_a_line_every_10_nm_would_add_uOhm_cm": {"r²SCAN": 1.38, "PBEsol": 1.38, "LAK": 1.42}, "the_boundary": {"about": "In r²SCAN, for the clean boundary in the periodic bicrystal. A bond joins atoms within 3.05 Å. An atom is disturbed if its neighbours lie, as a root mean square, over a tenth of the shortest bond from their places in either grain. The grains are distorted even in their middles, so the bicrystal's two boundaries interact. ", "lattice_constants_A": [3.576, 3.576, 3.576], "energy_J_m2": 0.703, "excess_volume_A3_per_A2": 0.08, "repeat's_area_A2": 26.4, "the_boundary's_plane_is": "no mirror or glide plane", "disturbed_atoms_per_nm2": 64.5, "net_bonds_missing_per_nm2": 3.8, "shortest_distances_A": {"bicrystal": {"Cu–Cu": 2.36}, "bulk": {"Cu–Cu": 2.53}}}, "its_electrons": {"method": "r²SCAN", "percent_reflected_at_0.15_eV_below_the_Fermi_level_at_it_and_0.15_eV_above": [12, 13, 15], "least_and_most_Bader_charge_e": {"between_the_crystals": {"Cu": [-0.04, 0.04]}, "in_the_lower_crystal": {"Cu": 0.0}}}, "structure": {"repeat_in_the_plane_A": [[2.5284, 0.0, 0.0], [0.0, 10.4247, 0.0]], "lower_crystal": {"fills_the_heights_below_A": 0.266, "vectors_A": [[-2.5284, 0.0, 0.0], [0.0, -10.4247, 0.0], [1.2642, -2.1463, 0.4336]], "atoms_A": [["Cu", 0.632, 3.907, 6.12]]}, "atoms_between_A": [["Cu", 1.896, 0.538, 0.485], ["Cu", 0.632, 8.818, 0.908], ["Cu", 1.896, 6.667, 1.341], ["Cu", 0.632, 4.518, 1.789], ["Cu", 1.896, 2.376, 2.23], ["Cu", 0.632, 0.236, 2.651], ["Cu", 1.896, 8.512, 3.064], ["Cu", 0.632, 6.359, 3.5], ["Cu", 1.896, 4.209, 3.967], ["Cu", 0.632, 2.073, 4.416], ["Cu", 1.896, 10.36, 4.807], ["Cu", 0.632, 8.208, 5.214], ["Cu", 1.896, 6.052, 5.66], ["Cu", 0.632, 3.902, 6.16], ["Cu", 1.896, 1.775, 6.61], ["Cu", 0.632, 10.064, 6.95], ["Cu", 1.896, 7.904, 7.354], ["Cu", 0.632, 5.744, 7.818], ["Cu", 1.896, 3.602, 8.383], ["Cu", 0.632, 1.479, 8.808], ["Cu", 1.896, 9.759, 9.069], ["Cu", 0.632, 7.595, 9.491], ["Cu", 1.896, 5.498, 9.985], ["Cu", 0.632, 3.271, 10.646], ["Cu", 1.896, 1.097, 10.993], ["Cu", 0.632, 9.357, 11.146], ["Cu", 0.632, 6.885, 11.87], ["Cu", 1.896, 4.771, 12.239], ["Cu", 1.896, 2.483, 13.06], ["Cu", 1.896, 8.664, 13.108], ["Cu", 0.632, 0.395, 13.166], ["Cu", 1.896, 6.368, 14.179], ["Cu", 0.632, 4.252, 14.265], ["Cu", 0.632, 8.263, 15.125], ["Cu", 1.896, 10.358, 15.274], ["Cu", 0.632, 2.05, 15.453], ["Cu", 1.896, 4.101, 16.302], ["Cu", 0.632, 6.232, 16.52], ["Cu", 1.896, 8.382, 17.18], ["Cu", 0.632, 0.106, 17.423], ["Cu", 1.896, 2.208, 17.817], ["Cu", 0.632, 4.375, 18.39], ["Cu", 1.896, 6.505, 18.766], ["Cu", 0.632, 8.671, 19.274], ["Cu", 1.896, 0.388, 19.605], ["Cu", 0.632, 2.518, 20.037], ["Cu", 1.896, 4.67, 20.53], ["Cu", 0.632, 6.815, 20.95], ["Cu", 1.896, 8.972, 21.403], ["Cu", 0.632, 0.69, 21.79], ["Cu", 1.896, 2.828, 22.228], ["Cu", 0.632, 4.978, 22.686], ["Cu", 1.896, 7.127, 23.117], ["Cu", 0.632, 9.28, 23.551], ["Cu", 1.896, 0.997, 23.969], ["Cu", 0.632, 3.14, 24.407], ["Cu", 1.896, 5.287, 24.848]], "upper_crystal": {"fills_the_heights_above_A": 25.062, "vectors_A": [[2.5284, 0.0, 0.0], [0.0, 10.4247, 0.0], [-1.2642, 2.1463, 0.4336]], "atoms_A": [["Cu", 1.896, 6.517, 18.775]]}}, "run_times": ["r²SCAN relaxation between two leads, in our DFT code (89 atoms): 15 s on one H200.", "r²SCAN transmission in our DFT code (127 atoms): 282 s on one H200.", "PBEsol transmission in our DFT code (127 atoms): 218 s on one H200.", "LAK transmission in our DFT code (127 atoms): 389 s on one H200."]}